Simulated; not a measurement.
{"formula": "Sr2MgAu3Ga4", "space_group": "P-4m2", "property": "Bader charges", "method": {"name": "r²SCAN, with Bader's analysis of the density", "program": "our DFT code", "known_error": "In our tests on over 100 crystals, our DFT code's and VASP's mean charges of an element differed by 0.01 e in the median, and by about 0.3 e at most, in perchlorates, where our DFT code's match a calculation with all the electrons."}, "notes": ["Sites are numbered by element in the order of the structure's list, and are given only where an element's atoms differ by 0.05 e or more.", "A Bader charge is not an oxidation state: in a salt it's usually smaller, and in an alloy it also counts how the atoms share the space.", "Our own script averages the atoms' charges, and gives any maximum of the density on a bond between two like atoms of a non-metal or metalloid to those atoms.", "Electrons between the atoms, as in an electride, count as an atom's unless the density has a maximum there.", "The values leave out spin–orbit coupling."], "values": {"mean_charges_e": {"Sr": 1.41, "Mg": 1.46, "Au": -1.29, "Ga": -0.1}, "charges_of_unlike_sites_e": {"Au1": -1.37, "Au2": -1.26, "Ga1": 0.34, "Ga2": 0.36, "Ga3": -0.55}, "mean_basin_volumes_Å3": {"Sr": 19.2, "Mg": 7.4, "Au": 29.2, "Ga": 20.8}}, "structure": {"cell": {"a": 4.407, "c": 11.162}, "sites": [["Sr", "2g", 0, 0.5, 0.2563], ["Mg", "1a", 0, 0, 0], ["Au", "1b", 0.5, 0.5, 0], ["Au", "2g", 0, 0.5, 0.6281], ["Ga", "1c", 0.5, 0.5, 0.5], ["Ga", "1d", 0, 0, 0.5], ["Ga", "2g", 0, 0.5, 0.8597]], "relaxed_in": "r²SCAN", "starting_structure": "a calculated one from the Alexandria database"}, "ground_state": {"method": "r²SCAN", "program": "our DFT code", "energy_above_hull_meV_per_atom": 58, "magnetic_order": "none"}, "run_times": {"this_property": ["Our DFT code, r²SCAN single point with Bader charges (10 atoms, 384 k-points): 47 s on 4 vCPUs (AMD EPYC)."]}}